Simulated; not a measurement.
{"formula": "BaRu2Al9", "space_group": "P6/mmm", "property": "orbital make-up of the electronic states", "method": {"name": "r²SCAN, with Löwdin's projections of the states", "program": "our DFT code", "known_error": "In our tests on 61 crystals, our DFT code and VASP agreed within 0.05 eV on a centre and 1 point on a share nine times in ten, but another choice of orbitals often changes a share by 10 to 60% of itself, and typically moves a centre by 0.1 eV, or by 0.3 for an early metal's d and 0.7 for a metal's p."}, "notes": ["Our DFT code projects the states on free atoms' orbitals, made orthogonal by Löwdin's method, and our own script averages over energy, so counts and shares are approximate.", "A shell's centre is the mean energy of the middle 80% of its filled states, over all its element's atoms, and its marks are the means around their 10% and 90% points. Its count includes its share of the bonds, so a formally empty shell has one too.", "Energies are from the Fermi level, and states are counted down to −12 eV, or −17 for Ba 5p and Al 3p. A shell may have gaps between its marks, so its centre is a mean and needn't be a level. Weight in a distant band can pull a mark far out, and the centre too.", "Densities of states are of both spins, and are converged to about 5%, except beside narrow peaks and in dips. Those at the Fermi level are averaged over about 0.1 eV, so beside a steep edge they take in its tail.", "The rest of the states lies in shells that aren't named, such as most elements' outer s, or in no orbital, as between the atoms. Most metals' empty p shells aren't projected on, so their neighbours' counts and shares take in part of that weight.", "The empty d shell of Ba is projected on for the shares, and not for the counts.", "The d shell of Ba is wide enough to take in part of the neighbours' states, so its weight at the Fermi level can be too high.", "These states are calculated without spin–orbit coupling, which would split Ba 5p."], "values": {"filled_shells": {"Ba 5p": {"electrons_per_atom": 5.9, "centre_eV": -13.73, "lower_mark_eV": -13.9, "upper_mark_eV": -13.1}, "Ru 4d": {"electrons_per_atom": 7.8, "centre_eV": -2.73, "lower_mark_eV": -4.7, "upper_mark_eV": -0.8}, "Al 3p": {"electrons_per_atom": 2.1, "centre_eV": -3.11, "lower_mark_eV": -7.3, "upper_mark_eV": -0.5}}, "states_at_the_fermi_level_per_eV_per_atom": 0.39, "mean_states_per_eV_per_atom_in_ranges_from_the_fermi_level": {"−1.5 to 0 eV": 0.56, "−0.3 to 0 eV": 0.49, "0 to 0.3 eV": 0.3, "0 to 1.5 eV": 0.18}, "shares_at_the_fermi_level_percent": {"Al 3p": 63, "Ru 4d": 22, "Ba 5d": 5, "the rest": 10}, "states_at_the_fermi_level_per_eV_per_atom_of_its_element": {"Ba 5d": 0.22, "Ru 4d": 0.51, "Al 3p": 0.33}}, "structure": {"cell": {"a": 8.163, "c": 4.018}, "sites": [["Ba", "1a", 0, 0, 0], ["Ru", "2c", "1/3", "2/3", 0], ["Al", "3f", 0.5, 0, 0], ["Al", "6m", 0.2144, 0.4288, 0.5]], "relaxed_in": "r²SCAN", "starting_structure": "a calculated one from the Alexandria database"}, "ground_state": {"method": "r²SCAN", "program": "our DFT code", "energy_above_hull_meV_per_atom": 36, "magnetic_order": "none"}, "notes_on_the_results": {"notes": ["Within 1.5 eV of the Fermi level the density of states, per eV and atom and averaged over about 0.1 eV, is highest (0.68) at −0.70 eV. Within 1.5 eV of the Fermi level it is lowest (0.095) at +1.20 eV."]}, "run_times": {"this_property": ["Our DFT code, r²SCAN single point with density of states, 2 runs (12 atoms, 225 k-points, 1,600-point k-mesh for the density of states): 12 to 14 s each on 16 vCPUs (AMD EPYC).", "Of these, the runs added for the analysis of the shells (methods run: r²SCAN) used 3.7 vCPU-minutes.", "Of these, the runs added for the analysis of the Fermi level (methods run: r²SCAN) used 3.2 vCPU-minutes.", "A calculation may also rest on runs that weren't added for it."]}}